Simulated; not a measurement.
{"formula": "Nb3Au", "space_group": "Pm-3n", "property": "the elastic constants, and the bulk, shear and Young's moduli, in HSE06", "method": {"name": "small strains in HSE06, starting from the crystal as relaxed in HSE06", "program": "dft", "run_in": "HSE06", "in_general": "The crystal is relaxed in HSE06, with D3 dispersion if its ground state is in HSE06+D3 or has layers, chains or molecules, and strained slightly along each independent direction, in its magnetic order. Each cell's atoms are relaxed on a coarse k-mesh, and r²SCAN's change of stress on a fine one corrects for that, except in magnetic, correlated or nearly gapless insulators. The moduli are Hill's means at 0 K. The DFT code relaxes the crystal and each strained cell's atoms, and gives the stresses. Our own scripts combine them and fit the constants.", "caveats": ["Those differ slightly, which adds to the error of any difference between the runs, and can by itself fail a check."]}, "caution": "Some of these results are doubtful; see the notes after them.", "values": {"bulk_modulus_in_HSE06_in_GPa": 194, "shear_modulus_in_HSE06_in_GPa": 74, "Young's_modulus_in_HSE06_in_GPa": 198}, "structure": {"cell": {"a": 5.207}, "sites": [["Nb", "6c", 0.25, 0, 0.5], ["Au", "2a", 0, 0, 0]], "relaxed_in": "HSE06", "starting_structure": "a measured one from the Crystallography Open Database"}, "notes_on_the_results": {"notes": ["The DFT code strained the relaxed crystal in HSE06. Its largest moment is 0.28 μB. Its stresses are corrected for a coarse k-mesh by runs of r²SCAN. r²SCAN has next to no gap there, so that correction is rough.", "Elastic constants in GPa (atoms relaxed under strains of about 2%): C₁₁ = 353, C₁₂ = 115, C₄₄ = 53.9.", "A polycrystal, by Hill's mean: bulk modulus 194 GPa, shear modulus 74.4 GPa, Young's modulus 198 GPa, Poisson's ratio 0.33.", "With 125 k-points on the coarse mesh in place of 54, the bulk and shear moduli are 196 and 72.1 GPa, and single strains' stiffnesses move by up to 5%.", "Held at the hybrid's lattice and not its own, and with its atoms relaxed, r²SCAN gives a bulk modulus of 192 GPa and a shear modulus of 68.1 GPa."], "on_the_method": {"caveats": ["The DFT code strained the relaxed crystal in HSE06. Its largest moment is 0.28 μB. Its stresses are corrected for a coarse k-mesh by runs of r²SCAN.", "r²SCAN has next to no gap there, so that correction is rough.", "With 125 k-points on the coarse mesh in place of 54, the bulk and shear moduli are 196 and 72.1 GPa, and single strains' stiffnesses move by up to 5%."]}}, "run_times": {"this_calculation": ["r²SCAN relaxation in a fixed cell for the elastic constants, 4 runs (8 atoms, 13×13×13 k-mesh, spin-polarised): from 44 s (1 step) to 4.7 min (4 steps) on 16 vCPUs, summing to 12 min.", "HSE06 relaxation in a fixed cell for the elastic constants, 3 runs (8 atoms, 54 k-points, spin-polarised): from 59 s (1 step) to 5.2 min (4 steps) on 16 vCPUs (Intel Xeon), summing to 10 min.", "r²SCAN single point for the elastic constants, 10 runs (8 atoms, spin-polarised): from 10 s (54 k-points) to 24 s (5×5×5 k-mesh) on 4 vCPUs (Intel Xeon), summing to 2.6 min.", "r²SCAN single point for the elastic constants, 3 runs (8 atoms, 13×13×13 k-mesh, spin-polarised): 27 to 85 s each on 16 vCPUs, summing to 2.8 min.", "HSE06 single point for the elastic constants, 2 runs (8 atoms, 5×5×5 k-mesh, spin-polarised): 3.5 to 4.9 min each on 16 vCPUs.", "Together these used 9.2 vCPU-hours."]}}